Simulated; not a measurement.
{"formula": "Ca2PtN2", "space_group": "I4/mmm", "property": "band gap", "method": {"name": "HSE06, without phonons or spin–orbit coupling", "program": "dft", "known_error": "In our one test on a magnet of a 4d or 5d metal HSE06's gap was about 2 eV wider than the measured one, and in 44 magnetic insulators of 3d metals it missed by 0.7 eV on average."}, "notes": ["Whether the gap is direct is judged in the zone of the magnetic cell, which is twice as large as the crystal's primitive cell and folds its bands.", "HSE06 with spin–orbit coupling isn't set up here for magnets.", "Spin–orbit coupling, which is left out, may change this gap.", "The remaining notes are on the crystal's structure and ground state.", "The magnetic orders were compared without spin–orbit coupling, which is strong on Pt, and can change which is lowest.", "r²SCAN can choose the wrong magnetic order, or give one to a crystal that really has none."], "caution": "Some of these results are doubtful; see the notes after them.", "values": {"band_gap_eV": 1.01, "gap_type": "indirect", "least_direct_gap_eV": 1.32, "band_gap_with_spin_orbit_eV": null, "sizes_of_the_largest_moments_within_atomic_spheres_μB": {"Pt": 0.59, "N": 0.41}}, "structure": {"cell": {"a": 3.59, "c": 12.476}, "sites": [["Ca", "4e", 0, 0, 0.3474], ["Pt", "2a", 0, 0, 0], ["N", "4e", 0, 0, 0.1533]], "relaxed_in": "r²SCAN", "starting_structure": "a calculated one, made by putting other elements into a structure from the Materials Project or the Crystallography Open Database and relaxing it with the learned potential PET-OMat"}, "ground_state": {"method": "r²SCAN", "program": "dft", "energy_above_hull_meV_per_atom": 0, "band_gap_eV": 0.1, "band_gap_with_spin_orbit_eV": 0.0, "magnetic_order": "antiferromagnetic"}, "notes_on_the_results": {"notes": ["HSE06 can hold up moments and open a false gap in a compound of a 4d or 5d metal that is really a metal, as many ruthenates and molybdates are.", "The remaining notes are on the crystal's structure and ground state.", "Calculated moments can open a gap as narrow as this crystal's in one that is really a metal, as r²SCAN's do in TaSe₂, though a real gap may also be wider."]}, "run_times": {"this_property": ["HSE06 single point with band energies, 2 runs (10 atoms, 48 k-points, spin-polarised): 15 s (bands at 3 k-points) and 18 s (bands at 4 k-points) on 16 vCPUs (AMD EPYC)."]}}